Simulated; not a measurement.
{"material": "amorphous In₁₆Se₇₃S₁₁", "nominal_atomic_percent": {"In": 16.0, "S": 11.0, "Se": 73.0}, "how_its_cells_were_made": "A learned potential (a NEP) cooled 6 melts of about 100 atoms (starting temperature 1200 K) at 0.7 to 2.1 K/ps, under 0.3 GPa, and another, PET-MAD, annealed them. VASP, in r²SCAN+rVV10 without spin, then relaxed each glass's atoms and volume at 0 K. The melts were cooled under a load, which was chosen to bring six trial glasses near their measured densities. So fast a quench leaves more disorder than a real glass has, and the composition may really crystallise or unmix.", "cell": "Number 2 of 5. One cell's values scatter about the glass's.", "atoms_in_the_cell": {"In": 16, "S": 11, "Se": 73}, "structure": {"method": "A learned potential's quench, last relaxed in r²SCAN+rVV10 by our DFT code.", "cubic_cell_side_angstrom": 14.336, "positions_angstrom": {"In": [[0.46, 0.88, 6.06], [4.18, 9.36, 7.86], [0.3, 7.0, 3.06], [2.99, 6.79, 5.41], [14.32, 11.2, 1.12], [9.29, 7.12, 3.81], [3.98, 0.64, 5.2], [1.43, 9.97, 4.99], [11.47, 8.29, 1.1], [6.95, 3.7, 5.93], [2.41, 12.57, 8.22], [2.71, 10.49, 11.37], [12.04, 4.94, 0.75], [11.31, 10.84, 3.45], [2.63, 3.64, 4.1], [11.21, 3.48, 4.64]], "S": [[6.31, 2.28, 7.9], [1.09, 9.48, 2.56], [11.61, 8.32, 3.69], [7.31, 14.33, 1.95], [12.45, 13.72, 0.04], [10.35, 3.09, 9.97], [8.88, 14.18, 0.74], [10.3, 7.54, 13.34], [13.59, 6.91, 0.77], [5.97, 6.19, 1.53], [5.07, 9.73, 11.11]], "Se": [[8.75, 0.02, 9.17], [1.19, 4.2, 0.15], [12.24, 0.04, 2.43], [10.17, 4.87, 2.59], [7.99, 9.77, 8.48], [14.08, 12.93, 9.35], [5.51, 14.14, 13.25], [8.85, 5.87, 6.26], [7.5, 5.1, 0.23], [2.46, 4.35, 6.72], [6.55, 6.4, 3.64], [5.1, 11.86, 8.03], [3.98, 9.25, 5.24], [10.37, 12.67, 9.61], [9.65, 9.17, 6.97], [11.77, 10.79, 0.68], [1.94, 2.44, 11.34], [2.81, 5.96, 2.9], [11.0, 5.02, 6.71], [5.47, 12.93, 4.75], [8.47, 3.22, 11.07], [7.36, 4.97, 9.94], [5.81, 8.3, 0.47], [14.22, 5.12, 10.17], [13.33, 12.56, 3.52], [8.85, 11.6, 3.58], [1.48, 12.39, 5.75], [5.45, 3.74, 9.26], [2.77, 0.86, 7.55], [5.79, 11.66, 10.33], [13.07, 0.15, 7.93], [2.55, 2.55, 13.64], [5.43, 6.12, 6.41], [3.46, 12.53, 1.54], [0.12, 3.77, 6.69], [0.71, 13.7, 11.42], [5.15, 2.79, 4.12], [2.18, 4.62, 10.51], [9.9, 1.8, 8.2], [5.63, 1.05, 0.83], [12.98, 1.27, 13.43], [1.87, 9.91, 8.92], [13.79, 3.09, 1.56], [13.37, 10.34, 11.66], [2.97, 13.1, 10.99], [10.36, 12.19, 11.87], [0.89, 9.64, 13.01], [3.53, 8.3, 0.21], [13.9, 4.33, 3.66], [8.7, 2.34, 4.32], [5.8, 4.21, 13.29], [13.12, 10.36, 7.56], [5.08, 7.06, 8.58], [5.15, 6.06, 11.91], [4.81, 11.95, 14.1], [1.79, 1.19, 3.72], [12.22, 1.12, 4.99], [9.05, 0.16, 5.22], [10.99, 11.03, 6.48], [12.92, 8.28, 8.49], [7.85, 9.48, 3.47], [8.51, 10.69, 12.11], [3.07, 6.74, 12.74], [8.68, 8.48, 1.36], [10.64, 5.36, 13.0], [0.42, 7.6, 5.65], [13.79, 3.2, 8.9], [1.43, 13.26, 0.61], [7.12, 13.76, 6.28], [9.86, 1.9, 0.95], [12.21, 8.57, 10.77], [8.7, 8.93, 10.6], [10.75, 2.16, 13.15]]}}, "density": {"method": "The volume that VASP's r²SCAN+rVV10 gave after the learned potential's quench.", "known_error": "It was about 4% under the measured density in 32 chalcogenide glasses and films.", "g_per_cm3": 4.48}, "thermal_conductivity": {"method": "Calculated by the harmonic theory of Allen and Feldman, in r²SCAN+rVV10 without spin, by our plane-wave PAW DFT code. That relaxed the cell's atoms again at its volume, to 0.003 eV/Å, and found its force constants by perturbation theory, at 300 eV and Γ. They were interpolated to 4×4×4 wavevectors, with the long-ranged forces of the Born charges. A mode's diffusivity sums its couplings to the others by the heat flux, and we gave that sum's delta function a Gaussian's standard deviation of 0.38 meV, which is four spacings of the lower half of the modes. The modes have Bose–Einstein statistics, and the structure is frozen at every temperature. Anharmonicity, the long free paths of sound waves, any electrons' heat and a film's interfaces are left out.", "known_error": "It usually reads low, and it failed its check on changes. For about 35 chalcogenide glasses and films at room temperature, it gave a median of about 0.75 of the measured value, and 0.6 to 1.15 for eight in ten. Most bulk selenides read about 0.7, as did Ge₂Sb₂Te₅, the best-measured film, while one laboratory's films and two Te-rich glasses mostly read high. It followed the changes among bulk Ge–Ga–Se glasses, but among like tellurides it did worse than assuming none. Other temperatures are unchecked, and many such glasses soften or crystallise below 600 K.", "at_300_k_w_per_m_k": 0.144, "along_x_y_and_z_at_300_k_w_per_m_k": [0.165, 0.146, 0.12], "by_temperature_w_per_m_k": {"100 K": 0.132, "150 K": 0.139, "200 K": 0.141, "250 K": 0.143, "300 K": 0.144, "400 K": 0.144, "500 K": 0.145, "600 K": 0.145}}, "dielectric_response": {"method": "Perturbation theory in r²SCAN+rVV10 by our DFT code, on one shifted k-point, with the ions' part from the harmonic modes at Γ. One soft mode can dominate that part in a cell.", "known_error": "These weren't checked against measurements, and defect levels in a quenched cell's gap can inflate them. In 99 chalcogenide cells the electronic constant was a median 6% above that of a method in VASP, and the static one 9%. In this cell, the program warned that the k-points may be too few for this response.", "electronic_dielectric_constant": 7.72, "static_dielectric_constant": 13.4, "mean_born_charges_e": {"In": 3.0, "S": -1.09, "Se": -0.49}}, "notes_on_the_results": {"remarks": ["1 of the 6 melts showed Bragg peaks at first, and ended amorphous only when cooled again, faster.", "One melt gave no relaxation. The relaxation stalled."]}, "run_times": ["r²SCAN+rVV10 relaxation, perturbation theory with a field and Allen–Feldman sums in our DFT code (100 atoms): 1,137 s on 16 vCPUs (AMD EPYC)."]}